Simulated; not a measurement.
{"formula": "FeNi6Rh2", "space_group": "C2/m", "property": "relaxed structure and formation energy", "method": {"name": "r²SCAN", "program": "dft", "known_error": "On magnetic metals in our tests, it missed measured formation enthalpies by 0.08 eV per atom and volumes by 2% on average. Its competing phases and elements may have used any of our builds. Put on one zero, their energies agreed within 0.13 meV per atom in nine of ten, but about one magnetic run in fifty ended in another state."}, "notes": ["A learned potential took the relaxation's first steps, and DFT finished it. No distortion of lower symmetry was looked for, except any that an order of spins or orbitals brings, so the crystal may be unstable against one.", "The hull is built from a list of measured and predicted phases of these elements, in the same method. Most of those were relaxed by a learned potential and then loosely by DFT, which in a few left the potential's cell as it was.", "In our tests the cohesive energies of 22 transition metals missed by 0.4 eV per atom on average, and a compound carries its elements' errors in proportion.", "The states at the Fermi level are averaged over about 0.1 eV.", "A label such as Ni1 counts that element's sites, in the structure's order.", "The formation energy is relative to ferromagnetic bcc Fe, ferromagnetic fcc Ni and fcc Rh.", "Our list of phases has no other structure of this formula, so none was compared.", "r²SCAN puts the magnetic metals Cr, Fe and Co too low in energy beside many of their compounds, so one that has been made can seem unstable, most of all where that element is among its competing phases. In our tests, the formation energies of CoSb, Co₂P, Zr₂Co, HfCo₂, FeGe, FeSi and Cr₃Si lay about 0.1 to 0.2 eV per atom above measured ones, but those of Pt's alloys with Cr or Fe (CrPt₃, FePt, FePt₃ and Fe₃Pt) lay about as far below.", "A non-collinear magnetic order, of which none was calculated, may be lower.", "The calculation leaves out spin–orbit coupling, which is strong on Rh, and can change or remove the moments, and with them the order and any gap.", "r²SCAN can give a metal moments that are too large, or that the real one lacks, and can choose the wrong order."], "structure": {"cell": {"a": 10.847, "b": 3.559, "c": 5.695, "beta": 108.68}, "sites": [["Fe", "2a", 0, 0, 0], ["Ni", "4i", 0.1158, 0, 0.6748], ["Ni", "4i", 0.2239, 0, 0.3303], ["Ni", "4i", 0.33, 0, 0.0016], ["Rh", "4i", 0.4416, 0, 0.6681]], "relaxed_in": "r²SCAN", "before_relaxation": {"source": "a calculated one from the Alexandria database", "space_group": "C2/m", "cell": {"a": 10.965, "b": 3.587, "c": 5.742, "beta": 108.79}, "sites": [["Fe", "2a", 0, 0, 0], ["Ni", "4i", 0.1153, 0, 0.6758], ["Ni", "4i", 0.2235, 0, 0.3299], ["Ni", "4i", 0.331, 0, 0.0007], ["Rh", "4i", 0.4426, 0, 0.6692]]}}, "values": {"formation_energy_eV_per_atom": -0.04, "energy_above_hull_meV_per_atom": 21, "cohesive_energy_eV_per_atom": 4.87, "band_gap_eV": 0.0, "states_at_fermi_level_per_eV_per_atom": 0.86, "unenhanced_sommerfeld_coefficient_mJ_per_K2_per_mol_of_atoms": 2.04, "density_g_per_cm3": 9.79, "volume_Å3_per_atom": 11.57, "magnetic_order": "ferromagnetic", "kind_of_order_is_decided_in_this_method": true, "net_moment_μB_per_formula_unit": 9.43, "dimensions_of_bonding": 3, "is_polar": false, "nearest_neighbours_Å": {"Ni–Ni": 2.47, "Fe–Rh": 2.52, "Ni–Rh": 2.52}, "neighbours": {"Fe": "4 Rh at 2.52 Å and 8 Ni (4 at 2.55 and 4 at 2.56 Å) [cuboctahedron]", "Ni1": "7 Ni at 2.47 to 2.66 Å, 1 Fe at 2.55 Å and 4 Rh (2 at 2.57 and 2 at 2.59 Å) [cuboctahedron]", "Ni2": "8 Ni at 2.49 to 2.59 Å, 3 Rh (1 at 2.52 and 2 at 2.53 Å) and 1 Fe at 2.55 Å [cuboctahedron]", "Ni3": "8 Ni at 2.47 to 2.52 Å, 2 Rh at 2.56 and 2.59 Å and 2 Fe at 2.56 Å [cuboctahedron]", "Rh": "9 Ni at 2.52 to 2.59 Å, 2 Fe at 2.52 Å and 1 Rh at 2.61 Å [cuboctahedron]"}, "shortest_distances_of_other_pairs_Å": {"Fe–Fe": 3.56}, "lowest_mixture_of_other_formulas": [{"formula": "Ni4Rh", "space_group": "I4/m", "share_of_atoms": 0.486, "formation_energy_eV_per_atom": -0.002, "structure_is_from": "Alexandria"}, {"formula": "Fe2Ni5Rh", "space_group": "Pbam", "share_of_atoms": 0.444, "formation_energy_eV_per_atom": -0.136, "structure_is_from": "Alexandria"}, {"formula": "Rh", "share_of_atoms": 0.069}], "energy_above_that_mixture_meV_per_atom": 21}, "run_times": {"relaxation_and_ground_state": ["The learned potential PET-OMat, first guess at the structure, which DFT may not use (9 atoms): 9 s on 4 vCPUs (AMD EPYC).", "r²SCAN single point, 2 runs (9 atoms): 13 s (432 k-points, light settings) and 17 s (100 k-points, spin-polarised) on 4 vCPUs (AMD EPYC).", "r²SCAN single point, 15 runs (spin-polarised): from 11 s (9 atoms, 432 k-points, light settings) to 2.1 min (36 atoms, 140 k-points, light settings) on 16 vCPUs (AMD EPYC), summing to 7.3 min.", "r²SCAN relaxation, 2 runs (spin-polarised, 5 steps): 23 s (9 atoms, 432 k-points) and 39 s (18 atoms, 225 k-points) on 16 vCPUs (AMD EPYC).", "r²SCAN single point, with its SCF unconverged (18 atoms, 216 k-points, spin-polarised, light settings): 5.7 min on 16 vCPUs (AMD EPYC).", "r²SCAN single point (18 atoms, 216 k-points, spin-polarised, light settings): 4.2 min on 32 vCPUs (AMD EPYC).", "r²SCAN single point with band energies, 2 runs (9 atoms, 972 k-points, bands at 293 k-points, spin-polarised): 32 to 35 s each on 16 vCPUs (AMD EPYC).", "Together these used 6.3 vCPU-hours."]}}